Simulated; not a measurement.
{"formula": "Sc6MnAl2", "space_group": "P-62m", "property": "magnetic ordering temperature, exchange couplings and magnons", "method": {"name": "r²SCAN linear response, with a classical Monte Carlo", "program": "The DFT code and UppASD 6.0.2"}, "notes": ["The spins are turned slightly, with all the electrons free to relax, and the energy is mapped on E = −Σ J e·e over pairs of unit vectors, so a positive J favours parallel spins.", "The model leaves out anisotropy, which can hold a collinear order against a small gain.", "The Curie–Weiss temperature is much rougher than an ordering temperature, and can have the wrong sign where couplings compete.", "A coupling's neighbours are the number of such pairs that an atom of its first site has, on average.", "An element's sites are numbered as they come in the structure.", "The remaining notes are on the crystal's structure and ground state.", "r²SCAN can give a metal moments that are too large, or that the real one lacks, and can choose the wrong order."], "structure": {"cell": {"a": 8.118, "c": 3.419}, "sites": [["Sc", "3f", 0.385, 0, 0], ["Sc", "3g", 0.7307, 0, 0.5], ["Mn", "1a", 0, 0, 0], ["Al", "2d", "1/3", "2/3", 0.5]], "relaxed_in": "r²SCAN", "starting_structure": "a calculated one from the Alexandria database"}, "values": {"curie_temperature_K": null, "mean_field_temperature_K": null, "curie_weiss_temperature_K": 522, "model_keeps_the_order": false, "magnon_bandwidth_meV": null, "mean_spins_by_hirshfeld_partitioning_μB": {"Mn": 3.58}, "chief_couplings": [{"pair": "Mn–Mn", "distance_Å": 3.42, "neighbours": 2, "J_meV": 51.9}, {"pair": "Mn–Mn", "distance_Å": 6.84, "neighbours": 2, "J_meV": 12.7}, {"pair": "Mn–Mn", "distance_Å": 8.12, "neighbours": 6, "J_meV": -1.2}, {"pair": "Mn–Mn", "distance_Å": 8.81, "neighbours": 12, "J_meV": 1.5}]}, "ground_state": {"method": "r²SCAN", "program": "dft", "energy_above_hull_meV_per_atom": 57, "magnetic_order": "ferromagnetic"}, "notes_on_the_results": {"notes": ["In this calculation it is a metal. The moments on Sc1 (0.39 μB) and Sc2 (0.43 μB) count as induced, and not as spins. Induced moments are by Hirshfeld's partitioning. The spins of Mn are given the atoms' own moments, by Hirshfeld's partitioning, since the DFT code's figure for the moment that turns with each is much smaller, or of the other sign. The magnons depend on that choice, and are rough.", "All of one atom's couplings add up to: Mn +135 meV. The model fades them out between 12 and 24 Å, and each sum is of the faded ones, though the chief couplings are given whole.", "Cooled in UppASD, the model ends in a spiral with a period of about 32 Å, 2.0 meV per spin below this order. That gain is 2.9% of the cooled state's energy. In that state the Mn–Mn pairs at 8.81 Å that are parallel in this order have a mean cosine of +0.45, and the Mn–Mn pairs at 15.64 Å that are parallel in this order have a mean cosine of −0.20.", "In a classical Monte Carlo (UppASD) the cooled state orders at 168 K, against 537 K in mean field. Since that state isn't the collinear order that was calculated, neither of its temperatures is given as a value.", "The response is on a k-mesh of 540 points, with a smearing of 0.1 eV.", "A metal's distant couplings converge slowly. In our test on 142 metals of up to 16 atoms, by the force theorem, a k-mesh 1.5 times as fine, with the couplings faded out by 36 Å, changed the mean-field temperature by a median 1%. It changed those stiffnesses and magnon speeds that we would give as values by a median 3%, and one in ten by over 14%, and it reversed the order's stability against small turns in 9 of the metals."]}, "run_times": {"this_property": ["r²SCAN single point (9 atoms, 128 k-points, spin-polarised, light settings): 13 s on 4 vCPUs (AMD EPYC).", "r²SCAN single point with exchange couplings (9 atoms, 540 k-points, spin-polarised): 9.0 min on 16 vCPUs (Intel Xeon).", "UppASD, classical Heisenberg Monte Carlo temperature scan with the model's ground state (1 spin and 154 couplings per cell, supercells of some thousands of spins): 3.5 min on 2 vCPUs (AMD EPYC).", "Together these used 2.5 vCPU-hours."]}}